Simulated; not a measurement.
{"subject": "a clean grain boundary", "material": "TiO2 (rutile)", "boundary": "(302)[010] symmetric tilt boundary", "method": "Plane-wave PAW DFT in our DFT code, at 0 K, without vibrations or spin–orbit coupling. The cell is a periodic bicrystal of 174 atoms, with two equivalent boundaries about 16 Å apart. r²SCAN relaxed its atoms (to 0.01 eV/Å, from a shaken start in place of the program's test for saddles) and its third vector, with the other two held at r²SCAN's bulk lattice. The boundary's energy is the bicrystal's excess over the perfect crystal, on the same k-points in the plane. The work of separation is the energy to part one boundary into two faces in the same repeat, so it has no plastic work and no larger reconstruction. The faces are as the cut leaves them, and may keep part of the boundary. They may also be rough, or rebuild within that repeat as they relax. r²SCAN relaxed the faces on a coarser mesh, and their energy is on the bicrystal's. The values in HSE06 and PBEsol are single points on r²SCAN's structures, scaled evenly to each method's own bulk volume. The bicrystal's mesh has 8 k-points (6 in HSE06), a Gaussian smearing of 0.01 eV is extrapolated to none, and the smooth cutoff's middle is 540 eV in r²SCAN, 510 eV in HSE06 and 510 eV in PBEsol. The search for lower electronic states was on for these energies.", "search": "Potentials only proposed the structures. 5,854 trials, many with annealing, varied the grains' slide and the boundary's number of atoms, in one coincidence cell alone, at the crystal's own composition. Most ran on the learned potential NEP89, and the learned potential PET-MAD ranked the best. The first two searches, which were independent, ended on the same energy. r²SCAN relaxed 4 candidates, and this is the lowest that ended soundly, or the simplest within 0.003 J/m² plus 0.7% of it. The cut is the weakest that the potential found in 712 trials, in the boundary's own repeat and a larger one. It tried flat and wavy cuts, and others from annealing which side each atom goes to, on a fitted count of broken bonds.", "lab_check": "Too few measurements could be compared to pass or fail our energies of oxides' boundaries. The mean error of r²SCAN was 0.83 J/m² for 2 loosely measured polycrystals, MgO and Al₂O₃ (45% of their size). Two or three ordered boundaries stood for each.", "our_tests": "These are of samples from all our crystals. Of 62 boundaries searched again, about three times as long and from other seeds, 4 fell by 3 to 5% in energy and no other by over 1%. In 30, grains 1.7 times as thick changed the energy by 1.3% on average (at most 6.5%), and the excess volume by 0.03 Å (10% of its mean). Relaxing 13 again, with no symmetry and the program's own tolerances and test for saddles, left 12 within 0.5%, while one grain of the other transformed. On six, VASP's r²SCAN was within 3% of our DFT code's in the work of separation, and in the energy within 4%, or 0.003 J/m² for a twin of 0.02.", "doubts": ["Its work of separation is an upper bound, as a larger repeat or a further search may find a weaker cut.", "Some of these results are doubtful; see the notes after them."], "geometry": {"relation": "The upper grain is the lower one turned by 180° about the boundary's normal.", "disorientation_deg": 88, "lower_grain's_directions": {"x": "[010]", "y": "[-203]"}, "r²SCAN_lattice_constants_A": [4.596, 4.596, 2.953], "in_series": ["symmetric tilt about [010], at 88° (the tilt angle, which is 0° on (001))", "twins by 180° about the boundary's normal"]}, "boundary_energy_J_m2": {"r²SCAN": 1.169, "HSE06": 1.118, "PBEsol": 1.064}, "work_of_separation_J_m2": {"r²SCAN": 1.3, "HSE06": 1.09, "PBEsol": 1.14}, "agreement": "The methods agree on the sign of the boundary's energy, and span 9% of r²SCAN's value. The methods agree on the sign of the work of separation, and span 16% of r²SCAN's value.", "r²SCAN_plain_faces": {"about": "r²SCAN relaxed the perfect crystal's slab, 14 Å thick or more and in its smallest repeat, at the flat cut on this plane that the potential found weakest. Where the grains' planes differ, it's the mean of their two slabs. Those faces may be polar, and then lie far above the reconstructed ones that a real crystal would have. The work to those faces is the work of that cleaving less the boundary's energy.", "work_of_cleaving_the_perfect_crystal_J_m2": 3.31, "work_of_separation_to_those_faces_J_m2": 2.14}, "r²SCAN_form": {"about": "A bond joins unlike atoms within 2.48 Å, so any between like atoms go uncounted. An atom is disturbed if its nearest shells, of twelve or more atoms, lie, as a root mean square, over a tenth of the shortest bond from their places in either grain. A hole's radius is the distance from its middle to the nearest nucleus. Counts are for one boundary.", "excess_volume_A3_per_A2": 0.59, "repeat_in_coincidence_cells": 1, "repeat's_area_A2": 58.7, "the_boundary's_plane_is": "no mirror or glide plane", "disturbed_atoms_per_nm2": 83.5, "net_bonds_missing_per_nm2": 8.5, "bonds_cut_in_separation_per_nm2": 15.3, "shortest_distances_A": {"bicrystal": {"O–O": 2.41, "O–Ti": 1.76, "Ti–Ti": 2.88}, "bulk": {"O–O": 2.54, "O–Ti": 1.95, "Ti–Ti": 2.95}}, "roomiest_hole's_radius_A": {"bicrystal": 2.3, "bulk": 1.82}}, "r²SCAN_sites": {"about": "The 12 most disturbed of the boundary's unlike sites, and then the bulk's.", "columns": ["element", "height_over_the_boundary_A", "in_each_repeat", "bonds", "shortest_bond_A", "mean_bond_A", "voronoi_volume_A3", "bader_charge_e"], "rows": [["Ti", 0.96, 1, 5, 1.77, 1.91, 8.5, 2.31], ["Ti", -0.04, 1, 5, 1.77, 1.9, 9.1, 2.28], ["O", 0.11, 1, 3, 1.91, 2.02, 14.0, -1.23], ["O", 0.53, 1, 2, 1.81, 1.84, 15.3, -1.12], ["O", 0.45, 1, 2, 1.77, 1.81, 14.5, -1.09], ["Ti", 2.24, 1, 5, 1.79, 1.92, 9.5, 2.29], ["O", 1.78, 1, 3, 1.83, 1.92, 11.5, -1.17], ["O", 0.78, 1, 3, 1.91, 1.96, 12.3, -1.16], ["O", 2.15, 1, 2, 1.8, 1.8, 13.0, -1.06], ["Ti", 0.17, 1, 6, 1.81, 2.0, 8.2, 2.32], ["Ti", -0.8, 1, 5, 1.78, 1.91, 9.3, 2.32], ["Ti", -1.19, 1, 6, 1.86, 1.96, 7.6, 2.36], ["Ti", "bulk", null, 6, 1.95, 1.96, 7.6, 2.38], ["O", "bulk", null, 3, 1.95, 1.96, 11.8, -1.19]]}, "band_edges_eV": {"about": "The bicrystal's levels are of its sampled k-points alone, which can miss their extremes by tenths of an eV, and a level within about 0.05 eV of an edge can't be told from it. The grains' edges are the perfect crystal's, aligned by the potentials at the atoms in their middles, and where the grains differ, the edge nearer to midgap is taken, and their offset alone narrows the cell's gap. A level beyond its edge, or a gap wider than the crystal's, comes from that sampling or the thin grains, and means only that no level was found in the gap there.", "r²SCAN": {"gap": 2.22, "the_perfect_crystal's_gap": 2.22, "highest_filled_level_over_the_valence_edge": -0.15, "lowest_empty_level_over_the_conduction_edge": 0.1, "upper_grain's_edges_over_the_lower's": 0.23}, "HSE06": {"gap": 3.38, "the_perfect_crystal's_gap": 3.41, "highest_filled_level_over_the_valence_edge": -0.15, "lowest_empty_level_over_the_conduction_edge": 0.12, "upper_grain's_edges_over_the_lower's": 0.3}, "PBEsol": {"gap": 1.9, "the_perfect_crystal's_gap": 1.86, "highest_filled_level_over_the_valence_edge": -0.14, "lowest_empty_level_over_the_conduction_edge": 0.1, "upper_grain's_edges_over_the_lower's": 0.2}}, "r²SCAN_other_forms": [{"repeat_in_coincidence_cells": 1, "boundary_energy_J_m2": 1.17, "excess_volume_A3_per_A2": 0.59}, {"repeat_in_coincidence_cells": 1, "boundary_energy_J_m2": 1.204, "excess_volume_A3_per_A2": 0.58}], "r²SCAN_structure": {"about": "The relaxed bicrystal, in Cartesian Å. One boundary lies at z = 16.00, and the other at about 1.", "cell": [[4.596, 0.0, 0.0], [0.0, 12.767, 0.0], [1.016, 5.668, 32.004]], "atoms": ["O 3.57 1.01 0.08", "O 3.13 10.93 0.33", "O 0.94 6.96 0.41", "Ti 4.40 12.17 0.69", "O 1.37 3.92 0.75", "Ti 0.23 2.36 0.90", "O 3.35 8.23 1.18", "O 3.34 5.68 1.39", "O 1.17 1.02 1.56", "Ti 2.44 9.82 1.66", "O 0.91 11.08 1.90", "Ti 0.08 7.18 2.05", "O 3.41 2.77 2.05", "Ti 2.34 4.43 2.32", "O 3.52 12.65 2.54", "O 1.25 8.53 2.64", "O 0.99 5.74 3.04", "Ti 2.40 1.22 3.05", "O 3.35 10.01 3.17", "O 1.42 3.02 3.52", "Ti 0.13 11.37 3.68", "O 3.55 7.26 3.72", "O 1.05 13.01 4.13", "O 3.36 4.56 4.13", "Ti 2.30 8.50 4.31", "O 1.30 10.33 4.70", "Ti 4.57 5.82 4.70", "O 3.28 1.72 4.73", "Ti 2.23 3.27 5.16", "O 1.03 7.60 5.26", "O 3.66 11.81 5.27", "O 1.27 4.93 5.74", "Ti 4.62 13.44 5.77", "O 3.27 9.13 5.84", "O 0.93 2.29 6.21", "Ti 2.34 10.76 6.28", "O 3.62 6.42 6.35", "O 1.37 12.38 6.77", "Ti 4.60 8.00 6.86", "O 3.25 3.74 6.87", "O 0.94 9.69 7.32", "Ti 2.33 5.33 7.36", "O 3.68 13.80 7.42", "O 1.36 7.01 7.86", "Ti 4.55 2.70 7.93", "O 3.22 11.12 7.97", "O 0.93 4.33 8.37", "Ti 2.30 12.77 8.43", "O 3.67 8.44 8.49", "O 1.37 1.65 8.89", "Ti 4.64 10.07 8.93", "O 3.24 5.76 9.00", "O 0.92 11.73 9.44", "Ti 2.27 7.44 9.50", "O 3.65 3.08 9.55", "O 1.35 9.02 9.99", "Ti 4.59 4.77 10.00", "O 3.22 13.15 10.09", "O 0.97 6.34 10.51", "Ti 2.25 2.00 10.58", "O 3.67 10.48 10.65", "O 1.32 3.64 11.02", "Ti 4.57 12.09 11.09", "O 3.33 7.83 11.12", "O 0.94 13.72 11.59", "O 3.56 5.17 11.61", "Ti 2.37 9.50 11.70", "O 1.32 11.05 12.13", "Ti 4.62 6.95 12.16", "O 3.30 2.43 12.16", "Ti 2.29 4.26 12.55", "O 1.24 8.20 12.73", "O 3.55 12.52 12.74", "O 1.04 5.51 13.14", "Ti 4.47 14.17 13.19", "O 3.18 9.74 13.34", "O 1.24 2.76 13.70", "Ti 2.20 11.55 13.81", "O 3.60 7.03 13.82", "O 3.35 4.23 14.22", "O 1.08 12.89 14.32", "Ti 2.25 8.34 14.54", "O 1.18 9.99 14.81", "Ti 4.52 5.59 14.81", "O 3.69 14.45 14.96", "Ti 2.16 2.95 15.20", "O 3.42 11.75 15.30", "O 1.25 7.09 15.47", "O 1.25 4.54 15.68", "Ti 4.37 10.40 15.96", "O 3.23 8.85 16.11", "Ti 4.79 13.36 16.17", "O 3.66 5.81 16.45", "O 1.46 14.60 16.53", "O 1.02 11.76 16.78", "Ti 1.97 5.93 16.96", "O 3.82 10.50 17.78", "O 4.03 13.28 17.92", "O 1.63 4.62 18.15", "Ti 2.75 9.09 18.24", "O 2.02 7.30 18.29", "O 3.84 15.87 18.64", "Ti 5.07 11.81 18.66", "O 1.41 10.00 18.99", "Ti 2.92 14.45 19.21", "O 4.11 5.82 19.32", "Ti 5.06 4.24 19.46", "O 1.87 12.69 19.49", "O 3.70 8.57 19.72", "Ti 2.84 6.77 20.08", "O 1.47 15.33 20.08", "O 4.17 11.28 20.27", "O 1.85 5.26 20.72", "O 3.76 13.94 20.72", "Ti 5.06 9.60 20.81", "O 1.36 7.95 21.13", "Ti 2.75 12.25 21.26", "O 4.18 3.83 21.35", "O 1.89 10.62 21.66", "Ti 5.16 15.05 21.76", "O 3.70 6.56 21.87", "O 1.42 13.30 22.18", "Ti 2.84 4.88 22.26", "O 4.20 9.23 22.40", "O 1.90 15.98 22.77", "Ti 5.14 7.49 22.77", "O 3.69 11.91 22.89", "O 1.42 5.89 23.33", "O 4.20 14.59 23.43", "Ti 2.79 10.29 23.46", "O 1.92 8.57 23.80", "Ti 5.11 12.97 23.90", "O 3.72 4.50 24.02", "O 1.41 11.25 24.33", "Ti 2.81 15.60 24.43", "O 4.21 7.18 24.54", "O 1.90 13.94 24.84", "Ti 5.10 5.47 24.97", "O 3.70 9.86 25.06", "Ti 2.82 8.14 25.40", "O 1.42 16.61 25.44", "O 4.20 12.54 25.54", "O 1.92 6.52 25.98", "Ti 5.07 10.94 26.10", "O 3.72 15.22 26.10", "O 1.41 9.20 26.47", "Ti 2.77 13.56 26.61", "O 4.19 5.14 26.68", "O 1.92 11.88 26.99", "Ti 5.05 16.15 27.10", "O 3.72 7.81 27.20", "O 1.43 14.60 27.51", "Ti 2.86 6.19 27.60", "O 4.25 10.49 27.74", "Ti 5.15 8.83 28.06", "O 1.85 17.26 28.14", "O 3.76 13.17 28.15", "O 1.44 7.16 28.60", "O 4.15 15.87 28.79", "Ti 2.78 11.66 28.79", "O 1.91 9.86 29.15", "O 3.74 5.75 29.38", "Ti 5.15 14.20 29.41", "O 1.50 12.61 29.54", "Ti 2.69 16.75 29.65", "O 4.21 8.44 29.87", "Ti 5.14 6.62 30.21", "O 1.77 15.33 30.23", "O 3.59 11.13 30.57", "Ti 2.86 9.35 30.63", "O 3.98 13.82 30.72", "O 1.59 17.92 30.94", "O 1.79 7.93 31.08", "Ti 3.64 12.50 31.91"]}, "notes_on_the_results": {"doubts": ["In our r²SCAN runs a stack of (101) twins, which is the α-PbO₂ structure, lies below rutile, so a boundary can gain by growing it.", "Few or none of the search's random starts led straight to this form, so a lower one may well exist.", "The grains are distorted even in their middles (an atom's neighbours lie up to 0.13 Å from their places), so the two boundaries interact. ", "Its other forms may differ from it only in their grains' thickness.", "56% of the cell's atoms fit neither grain, so this is a wide layer, perhaps of another phase, whose energy needn't be a sharp boundary's and may depend on the cell."]}, "run_times": ["search for the boundary's low forms, on the learned potential NEP89 (in LAMMPS) and the learned potential PET-MAD, 6 runs: 1,800 to 2,433 s each on 16 vCPUs (AMD EPYC).", "r²SCAN relaxation of the bulk, in our DFT code (6 atoms): 9 s on 16 vCPUs (AMD EPYC).", "r²SCAN relaxation of one form of the boundary, with single points of it and of the perfect crystal, in our DFT code, 4 runs (168 to 174 atoms): 18 to 25 s each on one H100.", "r²SCAN single points of the bicrystal and the perfect crystal, in our DFT code, 3 runs (168 to 174 atoms): 24 to 29 s each on one H100.", "search for the weakest cut, on the learned potential PET-MAD, 2 runs (174 to 348 atoms): 446 to 626 s each on 16 vCPUs (AMD EPYC).", "r²SCAN relaxation and single point of the cleaved cell, in our DFT code, 5 runs (84 to 348 atoms): 21 to 70 s each on one H100.", "search for the weakest cut, by annealing on broken bonds and then on the learned potential PET-MAD, 2 runs (174 to 348 atoms): 786 to 1,541 s each on 16 vCPUs (AMD EPYC, Intel Xeon).", "HSE06 relaxation of the bulk, in our DFT code (6 atoms): 50 s on 16 vCPUs (AMD EPYC).", "HSE06 single points of the bicrystal and the perfect crystal, in our DFT code (174 atoms): 126 s on one H100.", "HSE06 single point of the cleaved cell, in our DFT code (174 atoms): 104 s on one H100.", "PBEsol relaxation of the bulk, in our DFT code (6 atoms): 7 s on 16 vCPUs (AMD EPYC).", "PBEsol single points of the bicrystal and the perfect crystal, in our DFT code (174 atoms): 23 s on one H100.", "PBEsol single point of the cleaved cell, in our DFT code (174 atoms): 14 s on one H100.", "search for the perfect crystal's weakest flat cut, on the learned potential PET-MAD (84 atoms): 86 s on 8 vCPUs (AMD EPYC)."]}